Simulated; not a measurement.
{"formula": "LaY3S6", "space_group": "P2_1/m", "property": "surface energy and band edges", "of": {"face": "(0 0 1)", "termination": "S, with YS at 0.36 Å beneath it as cut"}, "method": {"name": "r²SCAN on a slab, with HSE06 for the band edges that are marked so", "program": "dft", "known_error": "In our tests on ten faces, ionisation energies were on average 0.4 eV off in HSE06 and 0.8 in r²SCAN, and up to 1.1 and 1.7 too low (MgO), and seven faces' affinities 0.3 and 0.4 eV off on average, and up to 0.9 and 1.2; the surface energy is untested."}, "notes": ["Those differ slightly, which adds to the error of any difference between the runs, and can by itself fail a check.", "The cut breaks 13.4 Y–S (2.78 to 2.80 Å) bonds per nm², for the two new faces together.", "The slab is bare and stoichiometric. A learned potential (PET-OMat) chose its cut and starting positions, from which r²SCAN relaxed it, with its middle held. A reconstruction may have been missed.", "The remaining notes are on the crystal's structure and ground state.", "The gap in r²SCAN is typically 20 to 30% too narrow, by our tests."], "caution": "Some of these results are doubtful; see the notes after them.", "structure": {"cell": {"a": 11.122, "b": 4.021, "c": 11.392, "beta": 108.75}, "sites": [["La", "2e", 0.0506, 0.25, 0.1949], ["Y", "2e", 0.1614, 0.25, 0.5876], ["Y", "2e", 0.4439, 0.25, 0.333], ["Y", "2e", 0.6794, 0.25, 0.0016], ["S", "2e", 0.1196, 0.25, 0.9628], ["S", "2e", 0.3938, 0.25, 0.5571], ["S", "2e", 0.4776, 0.25, 0.1109], ["S", "2e", 0.7315, 0.25, 0.7709], ["S", "2e", 0.8031, 0.25, 0.2514], ["S", "2e", 0.9179, 0.25, 0.5925]], "relaxed_in": "r²SCAN", "starting_structure": "a calculated one from the Materials Project", "slab": {"atoms": 40, "thickness_A": 21.6, "surface_cell": {"a": 4.02, "b": 11.12, "gamma": 90.0}}}, "values": {"surface_energy_J_per_m2": 0.94, "ionisation_energy_eV": 5.2, "electron_affinity_eV": 3.79, "ionisation_energy_hse06_eV": 5.54, "electron_affinity_hse06_eV": 3.66, "gap_at_face_eV": 1.42, "tensile_surface_stress_averaged_over_directions_N_per_m": 0.5, "outer_atoms_move_out_from_slab_middle_A": {"S": 0.1}}, "ground_state": {"method": "r²SCAN", "program": "dft", "energy_above_hull_meV_per_atom": 0, "magnetic_order": "none"}, "notes_on_the_results": {"notes": ["The surface stress isn't converged with thickness: a thinner slab gives 0.1 N/m."]}, "run_times": {"this_property": ["The learned potential PET-OMat, first guess at the structure, which DFT may not use (20 atoms): 7 s on 4 vCPUs (Intel Xeon).", "The learned potential PET-OMat, screening and relaxations of candidate slabs, 3 runs (at most 128 atoms): from 68 s (1 face) to 8.3 min (13 faces) on 16 vCPUs, summing to 12 min.", "r²SCAN relaxation in a fixed cell (60 atoms, 4 k-points, cell with vacuum, 5 steps): 94 s on 4 vCPUs (Intel Xeon 6975P-C).", "r²SCAN relaxation in a fixed cell, 5 runs (cell with vacuum): from 13 s (20 atoms, 8 k-points, 6 steps) to 1.9 min (100 atoms, 4 k-points, 7 steps) on 16 vCPUs (AMD EPYC), summing to 3.5 min.", "r²SCAN single point, 7 runs: from 9 s (20 atoms, 70 k-points) to 57 s (100 atoms, 7 k-points, cell with vacuum) on 16 vCPUs (AMD EPYC), summing to 2.7 min.", "r²SCAN single point, 7 runs (20 atoms): from 13 s (35 k-points) to 40 s (10 k-points, cell with vacuum) on 4 vCPUs, summing to 2.8 min.", "r²SCAN single point with band energies, 3 runs (cell with vacuum): from 36 s (40 atoms, 10 k-points, bands at 21 k-points) to 2.2 min (100 atoms, 7 k-points, bands at 15 k-points) on 16 vCPUs (AMD EPYC), summing to 3.6 min.", "r²SCAN single point with band energies, 2 runs (20 atoms, bands at 1 k-point): 14 s (18 k-points) and 16 s (36 k-points) on 4 vCPUs (AMD EPYC).", "HSE06 single point (20 atoms, 36 k-points): 23 s on 32 vCPUs (AMD EPYC).", "HSE06 single point, 3 runs (cell with vacuum): from 2.8 min (20 atoms, 6 k-points) to 75 min (60 atoms, 4 k-points) on 16 vCPUs (AMD EPYC), summing to 80 min.", "Together these used 28 vCPU-hours.", "These runs were for 3 cuts of its faces together."]}}